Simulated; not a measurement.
{"formula": "Rb2LiGdCl6", "space_group": "Fm-3m", "property": "band gap", "method": {"name": "HSE06, without phonons or spin–orbit coupling", "program": "dft", "known_error": "In our tests on 19 halides to which it gave over 6 eV, HSE06 was 2 eV narrower than the measured gap on average."}, "notes": ["HSE06 with spin–orbit coupling isn't set up here for magnets.", "The remaining notes are on the crystal's structure and ground state.", "r²SCAN+rVV10 can choose the wrong magnetic order, or give one to a crystal that really has none."], "caution": "The crystal's structure or ground state is in some doubt; see the notes after the results.", "values": {"band_gap_eV": 6.15, "gap_type": "direct", "valence_top_at": "Γ", "conduction_bottom_at": "Γ", "least_direct_gap_eV": 6.15, "band_gap_with_spin_orbit_eV": null}, "structure": {"cell": {"a": 10.303}, "sites": [["Rb", "8c", 0.25, 0.25, 0.25], ["Li", "4a", 0, 0, 0], ["Gd", "4b", 0.5, 0.5, 0.5], ["Cl", "24e", 0.244, 0, 0]], "relaxed_in": "r²SCAN+rVV10", "starting_structure": "a calculated one from the Materials Project"}, "ground_state": {"method": "r²SCAN+rVV10", "program": "dft", "energy_above_hull_meV_per_atom": 16, "band_gap_eV": 4.31, "magnetic_order": "ferromagnetic", "kind_of_order_is_decided_in_this_method": false}, "notes_on_the_results": {"notes": ["Both edges belong to the majority spin.", "The remaining notes are on the crystal's structure and ground state.", "The magnetic order is undecided, since the lowest states are too close to rank with confidence. The spins lie 7.3 Å or more apart and hardly couple, so they would be paramagnetic at all but the lowest temperatures."]}, "run_times": {"this_property": ["HSE06 single point with band energies (10 atoms, 3×3×3 k-mesh, bands at 3 k-points, spin-polarised): 21 s on 16 vCPUs (AMD EPYC)."]}}